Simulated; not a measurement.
{"formula": "Ta3S5", "space_group": "P1", "property": "Seebeck coefficient against doping and temperature", "of": {"carriers": "electrons"}, "method": {"name": "Boltzmann equation at a constant relaxation time, on r²SCAN's bands with spin–orbit coupling", "program": "The DFT code and BoltzTraP2 26.3.1", "known_error": "In our tests on six undoped semimetals at 300 K, it had the wrong sign in four, and missed the measured coefficients by 9 to 177 μV/K. In later tests with the DFT code on ScAs and WSi₂, whose bands overlap by over 1 eV, it had the right signs, and missed their small coefficients by up to 7 μV/K. Our only test on a doped crystal whose bands overlap by over 0.1 eV in r²SCAN was Cu₃SbSe₄, which is really a semiconductor, and there it missed measured coefficients by up to 340 μV/K."}, "notes": ["BoltzTraP2 interpolated the bands from 557 k-points that symmetry leaves distinct, and misses further points near the edges by about 3 meV.", "Each mass is that of one parabolic band with as many electrons and the same conductivity or Seebeck coefficient. Those are of the electrons alone, and count the undoped crystal's own among them.", "The values without an axis are for grains of all orientations side by side. In so low a symmetry the axes are the conductivity's principal ones, which are found anew at each doping and temperature.", "While one sign of carrier conducts, the coefficient depends on how the relaxation time changes with energy, and not on its length. The second set of values has scattering in proportion to the density of states, which in doped crystals missed measurements by more, nearly always falling short, and sometimes had the wrong sign. Among undoped semimetals it had the measured sign in CoSi, NbP, NbAs, TaAs and ScAs, but on r²SCAN's bands not in Fe₂VAl.", "Doping only moves the Fermi level in the static crystal's bands, which is crude at 10²¹ per cm³. Phonon drag and polarons are left out, and whether the crystal can be so doped or so heated isn't calculated."], "caution": "Some of these results are doubtful; see the notes after them.", "structure": {"cell": {"a": 5.796, "b": 7.132, "c": 7.891, "alpha": 108.34, "beta": 97.19, "gamma": 105.59}, "sites": [["Ta", "1a", 0, 0, 0], ["Ta", "1a", 0.0739, 0.3143, 0.78], ["Ta", "1a", 0.1974, 0.3949, 0.3997], ["Ta", "1a", 0.4051, 0.7927, 0.7963], ["Ta", "1a", 0.5998, 0.1948, 0.1924], ["Ta", "1a", 0.8027, 0.5905, 0.5953], ["S", "1a", 0.0356, 0.6508, 0.91], ["S", "1a", 0.1034, 0.9507, 0.6907], ["S", "1a", 0.2348, 0.0425, 0.2973], ["S", "1a", 0.303, 0.3566, 0.093], ["S", "1a", 0.451, 0.4371, 0.7016], ["S", "1a", 0.5007, 0.7469, 0.4939], ["S", "1a", 0.6341, 0.8428, 0.0991], ["S", "1a", 0.7022, 0.1538, 0.8893], ["S", "1a", 0.8192, 0.2231, 0.4875], ["S", "1a", 0.9029, 0.5516, 0.2956]], "relaxed_in": "r²SCAN", "starting_structure": "a guess, made by putting other elements into another crystal's structure, and relaxing or resizing it with learned potentials"}, "values": {"net_doping_per_cm3": [1e+18, 1e+19, 1e+20, 1e+21], "seebeck_coefficient_microvolt_per_K": {"300 K": [5, -3, -57, -36], "600 K": [22, 18, -18, -59], "900 K": [47, 45, 28, -50]}, "seebeck_coefficient_with_scattering_by_density_of_states_microvolt_per_K": {"300 K": [26, 25, 19, 10], "600 K": [42, 42, 39, 28], "900 K": [52, 52, 52, 51]}, "seebeck_coefficient_by_axis_microvolt_per_K": {"best conducting": {"300 K": [17, 9, -67, -43], "600 K": [36, 32, -13, -68], "900 K": [70, 68, 48, -51]}, "second": {"300 K": [-18, -25, -57, -29], "600 K": [9, 6, -25, -49], "900 K": [33, 32, 17, -44]}, "third": {"300 K": [15, 9, -40, -33], "600 K": [13, 10, -18, -57], "900 K": [15, 14, 1, -54]}}, "conductivity_over_relaxation_time_1e18_per_ohm_m_s": {"300 K": [4.9, 4.9, 5.8, 20], "600 K": [8.1, 8.0, 8.1, 16], "900 K": [12, 12, 11, 15]}, "conductivity_over_relaxation_time_by_axis_1e18_per_ohm_m_s": {"best conducting": {"300 K": [6.0, 6.0, 7.1, 28], "600 K": [11, 10, 10, 23], "900 K": [17, 17, 16, 20]}, "second": {"300 K": [4.9, 4.9, 6.1, 19], "600 K": [8.0, 8.0, 8.2, 16], "900 K": [11, 11, 11, 14]}, "third": {"300 K": [3.8, 3.8, 4.1, 13], "600 K": [5.7, 5.6, 5.6, 11], "900 K": [7.4, 7.4, 7.3, 9.6]}}, "undoped_seebeck_coefficient_microvolt_per_K": {"300 K": 6, "600 K": 22, "900 K": 47}, "undoped_seebeck_coefficient_with_scattering_by_density_of_states_microvolt_per_K": {"300 K": 26, "600 K": 42, "900 K": 52}, "undoped_seebeck_coefficient_by_axis_microvolt_per_K": {"best conducting": {"300 K": 18, "600 K": 37, "900 K": 70}, "second": {"300 K": -18, "600 K": 10, "900 K": 34}, "third": {"300 K": 16, "600 K": 13, "900 K": 15}}, "undoped_conductivity_over_relaxation_time_1e18_per_ohm_m_s": {"300 K": 4.9, "600 K": 8.1, "900 K": 12}, "undoped_conductivity_over_relaxation_time_by_axis_1e18_per_ohm_m_s": {"best conducting": {"300 K": 6.0, "600 K": 11, "900 K": 17}, "second": {"300 K": 4.9, "600 K": 8.0, "900 K": 11}, "third": {"300 K": 3.8, "600 K": 5.7, "900 K": 7.4}}, "undoped_carriers_of_each_sign_per_cm3": {"300 K": 4.7e+19, "600 K": 1.1e+20, "900 K": 2.2e+20}, "fermi_level_above_the_conduction_band_bottom_eV": {"300 K": [0.05, 0.05, 0.09, 0.23], "600 K": [0.03, 0.04, 0.06, 0.2], "900 K": [0.01, 0.02, 0.04, 0.17]}, "conductivity_mass_in_electron_masses": {"300 K": [0.69, 0.7, 0.77, 1.4], "600 K": [1.0, 1.0, 1.1, 1.8], "900 K": [1.6, 1.6, 1.6, 2.3]}, "seebeck_mass_in_electron_masses": {"300 K": [1.0, 1.0, 1.2, 1.2], "600 K": [1.2, 1.2, 1.3, 1.2], "900 K": [1.3, 1.3, 1.3, 1.2]}, "highest_power_factor_over_relaxation_time_1e10_W_per_m_K2_s": {"300 K": 5.1, "600 K": 6.8, "900 K": 3.6}, "doping_at_that_power_factor_per_cm3": {"300 K": 4e+20, "600 K": 7e+20, "900 K": 1e+21}, "seebeck_coefficient_at_that_power_factor_microvolt_per_K": {"300 K": -68, "600 K": -71, "900 K": -50}, "overlap_of_these_bands_eV": 0.14}, "ground_state": {"method": "r²SCAN", "program": "dft", "energy_above_hull_meV_per_atom": 0, "magnetic_order": "none"}, "notes_on_the_results": {"notes": ["The undoped crystal's own electrons and holes change the coefficient by 10 μV/K or more up to 10²⁰ per cm³ at 300 K, up to 10²¹ at 600 K and up to 10²¹ at 900 K, and the second set's often at heavier doping and lower temperature too. Those values, of which some even have their sign reversed, hang on the overlap, and on giving electrons and holes the same relaxation time. r²SCAN can close a real gap. HSE06 gives these bands no gap.", "The bands have an overlap of 0.14 eV, against an overlap of 0.10 eV without spin–orbit coupling. A narrow gap or an overlap can change much with the method, and these results with it.", "Within 0.3 eV of their bottom, the conduction bands have minima at a point near k = (0.03, 0.28, −0.6) (2 valleys, with one spin) and at a point near k = (0.04, −0.3, 0.56) (2 valleys, with one spin, 0.07 eV higher). Here k is in the reciprocal axes of the conventional cell. Valleys with a barrier of under 15 meV between them count as one. Where the coupling parts the spins, a valley that is named for a point may lie beside it.", "If the real crystal has a gap, even HSE06 may leave it too narrow or closed, since the structure was relaxed without one, which can move the bonds that set it.", "The undoped values hang on the overlap, and the coefficient above all on the assumption that electrons and holes have the same relaxation time.", "The highest power factor is sought among the dopings of 10¹⁷ to 10²¹ per cm³ that give the coefficient the carriers' own sign, and leave the Fermi level within 0.5 eV of the overlap. At 900 K it is still rising at one of those limits. At 300, 600 and 900 K its coefficient is under 100 μV/K in size, so the carriers' own conduction of heat would leave a poor thermoelectric.", "The remaining notes are on the crystal's structure and ground state.", "The ground state's bands, in r²SCAN, touch or overlap only slightly, and that functional can close a real gap."]}, "run_times": {"this_property": ["r²SCAN+SOC single point with band energies, 3 runs (16 atoms, 210 k-points): from 2.1 min (bands at 82 k-points) to 3.9 min (bands at 240 k-points) on 16 vCPUs (AMD EPYC), summing to 9.8 min.", "BoltzTraP2, band interpolation and Boltzmann transport (16 atoms, 20 bands, 557 irreducible k-points): 9 s on 4 vCPUs (AMD EPYC).", "BoltzTraP2, band interpolation and search for valleys (16 atoms, 20 bands, 557 irreducible k-points): 6 s on 4 vCPUs (AMD EPYC).", "Together these used 2.6 vCPU-hours."]}}